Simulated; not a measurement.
{"formula": "Ti2O3", "space_group": "R-3c", "property": "the elastic constants, and the bulk, shear and Young's moduli", "method": {"name": "small strains, starting from the crystal as relaxed in rVV10", "program": "VASP 6.6.1", "run_in": "rVV10", "as_run": ["VASP strained the relaxed crystal, in rVV10."], "in_general": "The cell is strained slightly along each independent direction, its atoms are relaxed, and the elastic constants are read from the stresses, in the ground state's own method and magnetic order. The moduli are Hill's means for a dense polycrystal at 0 K. They say how a perfect crystal gives at first, and nothing of when it yields or breaks. Our DFT code, VASP or ABINIT gives the forces and stresses, and our own scripts fit the constants to them. Outside our DFT code they also relax the atoms, and they correct VASP's stress for its cutoff."}, "notes": ["VASP strained the relaxed crystal, in rVV10."], "values": {"bulk_modulus_in_GPa": 215, "shear_modulus_in_GPa": 85, "Young's_modulus_in_GPa": 226}, "structure": {"cell": {"a": 5.129, "c": 14.022}, "sites": [["Ti", "12c", 0, 0, 0.1539], ["O", "18e", 0.3128, 0, 0.25]], "relaxed_in": "rVV10", "starting_structure": "a measured one from the Crystallography Open Database"}, "notes_on_the_results": {"notes": ["Elastic constants in GPa (atoms relaxed under strains of about 2%, x along a and y in the plane of a and b): C₁₁ = 333, C₁₂ = 162, C₁₃ = 162, C₃₃ = 300, C₄₄ = 91.4, C₁₄ = −4.6.", "A polycrystal, by Hill's mean: bulk modulus 215 GPa, shear modulus 85.4 GPa, Young's modulus 226 GPa, Poisson's ratio 0.32."]}, "run_times": {"this_calculation": ["The learned potential PET-OMat, finite-difference Hessian to precondition DFT's relaxation, 4 runs (10 atoms): 14 to 17 s each on 4 vCPUs (AMD EPYC), summing to 60 s.", "VASP, rVV10 relaxation in a fixed cell for the elastic constants, 4 runs (10 atoms, 11×11×11 k-mesh): from 17 min (4 steps) to 26 min (5 steps) on 16 vCPUs (AMD EPYC), summing to 84 min.", "Together these used 22 vCPU-hours."]}}